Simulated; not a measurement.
{"material": "amorphous SiO₂/largely crystalline HfO₂ with an oxide layer of 75% Dy and 25% Ti", "family": "dipole layers between amorphous silica and largely crystalline hafnia", "design": {"dopant": "Dy", "codopant": "Ti", "share": 25}, "added_cations_1e14_per_cm2": {"Dy": 5.44, "Ti": 1.81}, "method": "Learned potentials made this structure. NEP89 quenched the two films, and PET-MAD relaxed them, and then, with every mass set to 25 u, melted the middle of the stack at 5000 K, held it at 3200 K for 4.5 ps, cooled it to 1400 K in 9 ps and then to 100 K, and relaxed it. r²SCAN in our DFT code at 500 eV (PAW, Γ point, dipole correction) then relaxed it for up to 12 steps, towards 0.12 eV/Å. Atoms tagged 0 stayed where the potentials put them, and those tagged 2 moved as one body. The undoped stacks' and crystalline oxides' values were calculated beforehand in our DFT code, with the same PAW files. A threshold shift is the vacuum step of a blank, which is the same stack with a layer of HfO₂, less this stack's. The learned potential is poor for open 4f shells, so it melted Y in place of Dy, and only the DFT relaxation tells the two apart. There Dy is trivalent, with its 4f electrons held in the core, so their levels are left out of the gap.", "check_against_measurements": "This method missed its check: for six elements, differences between mean shifts were 0.32 V off, where 0.25 was allowed and predicting no change gives 0.44. That supports a large change's direction, and not its size. The other quantities are unchecked. Measured with Dy alone, in other stacks: about −0.25 V from a 1 nm cap, of which an unknown share reached the interface (Van Elshocht et al., Journal of Vacuum Science and Technology B 27, 209, 2009). Measured with Ti alone, in other stacks: about +0.25 V for 1 nm of its oxide (Maeng et al., Applied Physics Letters 96, 082905, 2010).", "limits": "There is no silicon channel, gate metal or fixed charge, and the layer was put at the interface by hand. The potentials have no explicit long-range electrostatics. PET-MAD's energies favour large dipoles more than r²SCAN's do, so it probably exaggerates differences between layers. The slab's free faces can set its gap. The melt's height is fixed by an assumed volume for each oxide, which the added thickness mostly repeats.", "note": "This is one small glass. Its step scatters from glass to glass by 0.6 to 1.2 V, depending on the layer, so only the mean of many is a prediction. A state's shares are as our DFT code divides it among the atoms, and another division would give other shares.", "caution": "Some of these results are doubtful; see the notes after them.", "zero_of_the_shifts": "The blank only adds HfO₂ to HfO₂, which should shift nothing, yet its vacuum step lies 0.26 ± 0.05 V from that of the stack with no layer, for an unknown cause. So the zero of these shifts is unsure by about that much, and those from the blank were mostly more negative than the measured ones. This layer's mean shift is negative from the blank and positive from the stack with no layer, so the calculation doesn't show which way it moves a threshold.", "threshold_shift_of_all_cells_V": {"mean": -0.188, "standard_error": 0.069, "cells": 127, "mean_from_the_stack_with_no_layer": 0.077}, "r2SCAN": {"vacuum_step_hafnia_less_silica_eV": -2.146, "slab_gap_eV": 0.92, "highest_filled_state_shares": {"O": 0.94, "Si": 0.06, "Hf": 0.0, "Ti": 0.0, "Dy": 0.0}, "lowest_empty_state_shares": {"O": 0.25, "Si": 0.0, "Hf": 0.1, "Ti": 0.64, "Dy": 0.01}, "threshold_shift_V": 0.557, "largest_force_left_eV_per_angstrom": 0.632, "dopants": {"Dy": {"effective_coordination_number": 5.27, "oxygen_bond_angstrom": 2.288, "share_of_its_oxygens_on_Si": 0.63, "share_of_its_oxygens_on_Hf": 0.43}, "Ti": {"effective_coordination_number": 4.07, "oxygen_bond_angstrom": 1.87, "share_of_its_oxygens_on_Si": 0.11, "share_of_its_oxygens_on_Hf": 0.67}}, "Si_O_Si_bridges": 39, "oxygens_on_one_Si": 18, "O_O_bonds": 0}, "structure_from_the_learned_potentials": {"cell_angstrom": [10.5, 10.5, 29.0], "elements": "O Si O O Si O O O O O O O Si Si O O Si Si O O Si O O O O O O Si Si O Si Si O Si Si Si O Si O O O Si Si O O O O O Si Si O O Si Si O O O O O O Si O O O O Si O O O O Si O O O O Hf O O Hf O O O O O O O Hf O O O O O O Hf O O O O Hf O O O Hf Hf O O Hf Hf O O O O O O O O Hf O Hf O Hf Hf O Hf O Hf O Hf O Hf Hf O Hf O O Hf O Hf Hf O O Hf O Hf O O O O Ti O O Ti Dy O Dy O Dy O O O Dy O Dy O Dy", "tags": "111010100010011100000100100111111011000101011111000100100001010010110010122222112211112221212122112212111122211111121222122221212111212122211211111111111111111111111", "positions_angstrom": [[2.149, 6.591, 9.228], [3.359, 8.008, 12.035], [0.865, 2.293, 11.467], [10.174, 3.996, 5.188], [6.42, 4.578, 12.981], [6.128, 1.006, 5.666], [5.665, 1.785, 10.259], [4.032, 7.667, 8.29], [0.287, 7.834, 7.504], [8.171, 8.088, 7.854], [3.682, 1.454, 12.004], [9.475, 1.37, 5.58], [5.433, 10.312, 6.56], [3.146, 5.174, 9.27], [10.011, 8.302, 9.795], [5.644, 9.545, 14.09], [9.619, 8.668, 8.254], [2.504, 10.096, 6.822], [2.319, 4.42, 5.567], [2.261, 8.677, 6.02], [0.765, 8.012, 5.96], [6.814, 7.071, 9.855], [1.303, 0.606, 6.449], [10.314, 9.224, 5.349], [8.653, 7.963, 14.976], [5.412, 8.695, 6.243], [7.575, 3.194, 5.49], [1.719, 6.637, 15.935], [5.158, 2.002, 11.792], [4.543, 5.613, 9.988], [10.121, 8.211, 14.382], [6.424, 0.461, 14.227], [10.269, 4.164, 9.755], [4.936, 7.294, 6.985], [5.606, 6.569, 10.781], [0.879, 3.76, 10.875], [6.409, 2.52, 7.792], [6.594, 1.3, 8.854], [6.242, 6.45, 7.432], [2.33, 4.195, 10.256], [8.523, 5.543, 8.412], [9.558, 0.562, 14.665], [10.264, 0.127, 6.233], [8.026, 1.094, 9.479], [0.494, 4.83, 12.053], [3.074, 9.162, 13.168], [4.868, 7.865, 11.447], [10.491, 9.831, 14.053], [9.132, 2.937, 5.897], [0.816, 5.0, 5.82], [6.099, 10.469, 8.043], [2.498, 8.557, 10.68], [6.217, 2.586, 6.167], [9.75, 4.507, 8.286], [2.781, 6.576, 12.482], [9.269, 3.171, 7.501], [0.504, 5.069, 7.418], [4.152, 6.164, 6.109], [0.719, 6.55, 5.256], [5.179, 3.596, 12.45], [3.755, 4.588, 6.339], [3.721, 2.107, 17.995], [2.544, 9.824, 8.414], [3.454, 4.271, 7.903], [8.032, 0.166, 14.23], [7.463, 6.754, 8.425], [6.386, 5.79, 11.936], [6.143, 1.38, 12.966], [3.888, 0.28, 6.419], [4.923, 3.544, 5.841], [2.732, 8.248, 9.063], [9.679, 10.195, 7.696], [1.401, 5.211, 15.214], [2.732, 2.421, 21.792], [0.007, 2.413, 21.986], [4.136, 7.663, 22.282], [2.765, 0.664, 23.743], [8.016, 0.665, 23.743], [10.262, 0.666, 18.135], [1.424, 7.552, 19.871], [0.0, 5.91, 21.991], [8.01, 4.164, 23.758], [9.487, 0.357, 16.269], [9.094, 4.182, 20.204], [5.299, 8.796, 16.497], [1.533, 4.184, 19.215], [9.383, 4.16, 22.282], [2.76, 4.162, 23.752], [0.326, 0.658, 23.802], [3.782, 3.847, 16.271], [2.724, 5.907, 21.795], [6.679, 7.513, 19.708], [7.974, 5.907, 21.796], [7.984, 5.874, 19.685], [7.983, 2.423, 21.796], [0.007, 9.408, 21.983], [8.835, 0.63, 19.939], [3.743, 0.672, 20.208], [1.474, 2.412, 23.374], [8.013, 7.661, 23.747], [3.924, 7.686, 20.095], [5.572, 7.667, 23.812], [5.064, 0.499, 17.562], [0.047, 7.706, 18.45], [2.464, 2.7, 14.351], [1.189, 0.939, 19.647], [4.136, 4.164, 22.282], [6.725, 2.416, 23.379], [5.253, 9.412, 21.99], [9.03, 9.156, 18.084], [1.048, 9.481, 18.162], [9.226, 2.49, 18.168], [9.229, 7.697, 20.168], [3.936, 4.072, 20.067], [6.666, 4.386, 19.416], [0.322, 7.661, 23.807], [5.186, 7.75, 18.334], [5.576, 0.664, 23.804], [9.388, 7.659, 22.279], [5.569, 4.164, 23.811], [7.87, 9.247, 19.741], [4.142, 0.666, 22.278], [2.761, 7.66, 23.749], [6.72, 5.913, 23.382], [5.258, 2.416, 21.989], [7.854, 2.608, 19.612], [5.25, 5.915, 21.996], [2.488, 9.516, 19.69], [2.731, 9.411, 21.794], [2.708, 5.885, 19.58], [3.948, 9.128, 15.049], [3.455, 0.439, 15.855], [1.473, 9.408, 23.374], [4.295, 5.897, 18.23], [7.983, 9.411, 21.795], [2.554, 2.392, 19.717], [0.319, 4.159, 23.808], [9.393, 0.66, 22.277], [6.723, 9.412, 23.376], [6.513, 4.167, 16.814], [6.192, 0.823, 15.847], [1.469, 5.908, 23.378], [6.164, 2.005, 18.588], [5.055, 3.858, 18.125], [8.989, 4.832, 15.754], [6.856, 6.872, 17.049], [7.886, 4.008, 13.183], [1.148, 2.191, 17.044], [7.231, 5.452, 15.896], [5.868, 5.231, 14.414], [9.375, 6.022, 18.231], [2.745, 2.274, 16.122], [7.54, 9.128, 16.294], [10.412, 7.385, 13.072], [3.467, 4.796, 14.211], [10.215, 1.912, 14.129], [9.899, 4.102, 13.838], [3.826, 9.426, 18.244], [6.448, 9.779, 18.46], [1.535, 6.392, 17.57], [1.843, 1.095, 12.876], [0.612, 7.81, 15.674], [10.476, 4.222, 17.528], [3.182, 7.179, 15.455], [0.585, 6.962, 11.132]]}, "structure_after_r2SCAN": {"cell_angstrom": [10.5, 10.5, 29.0], "elements": "O Si O O Si O O O O O O O Si Si O O Si Si O O Si O O O O O O Si Si O Si Si O Si Si Si O Si O O O Si Si O O O O O Si Si O O Si Si O O O O O O Si O O O O Si O O O O Si O O O O Hf O O Hf O O O O O O O Hf O O O O O O Hf O O O O Hf O O O Hf Hf O O Hf Hf O O O O O O O O Hf O Hf O Hf Hf O Hf O Hf O Hf O Hf Hf O Hf O O Hf O Hf Hf O O Hf O Hf O O O O Ti O O Ti Dy O Dy O Dy O O O Dy O Dy O Dy", "tags": "111010100010011100000100100111111011000101011111000100100001010010110010122222112211112221212122112212111122211111121222122221212111212122211211111111111111111111111", "positions_angstrom": [[2.126, 6.551, 9.138], [3.107, 7.777, 11.885], [0.802, 1.898, 10.625], [10.174, 3.996, 5.188], [6.046, 4.323, 12.735], [6.128, 1.006, 5.666], [5.399, 1.673, 10.055], [4.032, 7.667, 8.29], [0.287, 7.834, 7.504], [8.171, 8.088, 7.854], [3.398, 1.182, 11.695], [9.475, 1.37, 5.58], [5.433, 10.312, 6.56], [3.123, 5.161, 9.214], [10.01, 8.24, 9.787], [5.158, 9.238, 13.786], [9.619, 8.668, 8.254], [2.504, 10.096, 6.822], [2.319, 4.42, 5.567], [2.261, 8.677, 6.02], [0.765, 8.012, 5.96], [6.758, 7.108, 9.84], [1.303, 0.606, 6.449], [10.314, 9.224, 5.349], [8.042, 7.137, 14.489], [5.412, 8.695, 6.243], [7.575, 3.194, 5.49], [1.286, 6.025, 15.416], [4.852, 1.792, 11.533], [4.522, 5.572, 9.879], [9.525, 7.361, 13.927], [5.994, 0.108, 13.9], [10.304, 4.415, 9.835], [4.936, 7.294, 6.985], [5.57, 6.472, 10.72], [0.959, 3.448, 10.644], [6.409, 2.52, 7.792], [6.594, 1.3, 8.854], [6.242, 6.45, 7.432], [2.356, 4.099, 10.15], [8.523, 5.543, 8.412], [9.194, -0.136, 13.949], [10.264, 0.127, 6.233], [7.96, 1.19, 9.569], [0.822, 4.073, 12.147], [2.685, 8.807, 13.07], [4.691, 7.586, 11.536], [9.86, 8.928, 13.439], [9.132, 2.937, 5.897], [0.816, 5.0, 5.82], [6.099, 10.469, 8.043], [2.432, 8.555, 10.578], [6.217, 2.586, 6.167], [9.75, 4.507, 8.286], [2.405, 6.342, 12.066], [9.269, 3.171, 7.501], [0.504, 5.069, 7.418], [4.152, 6.164, 6.109], [0.719, 6.55, 5.256], [4.794, 3.396, 12.14], [3.755, 4.588, 6.339], [3.47, 1.84, 17.386], [2.544, 9.824, 8.414], [3.454, 4.271, 7.903], [7.574, -0.393, 13.772], [7.463, 6.754, 8.425], [6.368, 5.479, 11.684], [5.764, 1.193, 12.778], [3.888, 0.28, 6.419], [4.923, 3.544, 5.841], [2.69, 8.229, 8.988], [9.679, 10.195, 7.696], [0.951, 4.563, 14.804], [2.448, 1.919, 21.011], [-0.278, 1.91, 21.206], [3.852, 7.16, 21.501], [2.48, 0.162, 22.962], [7.732, 0.162, 22.963], [10.033, 0.194, 17.429], [1.116, 7.124, 19.166], [-0.284, 5.407, 21.21], [7.726, 3.661, 22.977], [9.379, -0.115, 15.556], [8.836, 3.705, 19.391], [5.175, 7.655, 15.713], [1.182, 3.69, 18.705], [9.099, 3.657, 21.502], [2.476, 3.659, 22.972], [0.041, 0.156, 23.021], [3.457, 3.342, 15.464], [2.439, 5.405, 21.014], [6.381, 7.037, 19.132], [7.689, 5.405, 21.016], [7.633, 5.412, 18.824], [7.699, 1.921, 21.016], [-0.278, 8.905, 21.202], [8.592, 0.107, 19.235], [3.592, 0.05, 19.253], [1.19, 1.91, 22.594], [7.729, 7.158, 22.967], [3.624, 7.195, 19.335], [5.287, 7.165, 23.031], [4.658, 0.11, 17.25], [-0.291, 7.244, 17.702], [1.901, 2.041, 13.802], [0.977, 0.314, 19.029], [3.852, 3.661, 21.501], [6.441, 1.913, 22.598], [4.968, 8.91, 21.21], [8.655, 8.633, 17.303], [0.769, 8.984, 17.372], [8.9, 1.925, 17.428], [8.928, 7.238, 19.402], [3.623, 3.584, 19.375], [6.366, 3.834, 18.77], [0.037, 7.158, 23.026], [4.966, 7.095, 17.664], [5.292, 0.161, 23.024], [9.104, 7.156, 21.498], [5.285, 3.661, 23.03], [7.552, 8.755, 18.982], [3.858, 0.163, 21.498], [2.477, 7.158, 22.969], [6.436, 5.41, 22.602], [4.973, 1.914, 21.208], [7.593, 2.108, 18.901], [4.965, 5.413, 21.215], [2.2, 8.932, 18.862], [2.446, 8.909, 21.013], [2.36, 5.398, 18.872], [3.592, 8.593, 14.917], [3.25, 0.07, 15.51], [1.188, 8.906, 22.594], [3.926, 5.326, 17.532], [7.698, 8.908, 21.014], [2.164, 1.942, 18.937], [0.034, 3.657, 23.028], [9.109, 0.158, 21.496], [6.439, 8.91, 22.596], [6.263, 3.274, 16.075], [5.906, 0.348, 15.538], [1.185, 5.405, 22.598], [5.863, 1.458, 18.134], [4.808, 3.441, 17.451], [8.744, 4.135, 15.324], [6.587, 5.82, 16.892], [7.451, 3.701, 13.176], [0.942, 1.7, 16.7], [6.959, 4.702, 15.342], [5.456, 4.986, 14.096], [9.155, 5.552, 17.532], [2.458, 1.806, 15.486], [7.101, 8.68, 15.61], [9.927, 6.353, 12.758], [2.839, 4.288, 13.473], [9.859, 1.143, 13.255], [9.601, 3.437, 13.436], [3.478, 8.707, 17.23], [6.025, 9.143, 17.747], [1.254, 5.822, 17.046], [1.476, 0.547, 12.117], [0.008, 7.083, 15.293], [10.153, 3.691, 17.027], [2.661, 6.644, 14.881], [0.378, 6.546, 10.842]]}, "notes_on_the_results": {"known_limit": "Where our DFT code holds a lanthanide's 4f shell in the core, it uses pslibrary's PAW files with an added f projector. That projector was set by agreement with VASP, so a repeat in VASP isn't wholly independent. "}, "run_times": ["melt and quench of 2 cells with the learned potential PET-MAD, 64 runs (165 atoms): 1,990 to 5,839 s each on 4 vCPUs (AMD EPYC, Intel Xeon).", "r²SCAN relaxation in our DFT code, 128 runs (165 atoms): 114 to 1,464 s each on 16 vCPUs (AMD EPYC, Intel Xeon).", "HSE06 single point in our DFT code, 4 runs (165 atoms): 517 to 882 s each on 16 vCPUs (AMD EPYC)."]}